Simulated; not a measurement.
{"formula": "Ho2ReB6", "space_group": "Pbam", "property": "electric field gradients and quadrupole couplings", "method": {"name": "r²SCAN", "program": "our DFT code", "known_error": "In our tests on 74 crystals, 83 quadrupole couplings of various elements lay typically 10% from the measured ones, and within 25% four times in five, though small ones can be far off."}, "notes": ["The gradients are for atoms at rest. Vzz is the tensor's principal value of largest size. A coupling is the size of eQVzz/h, for the isotope's tabulated quadrupole moment Q (Stone, IAEA, INDC(NDS)-0833, 2021). A site's number counts its element's sites in the structure's order. The gradients are calculated with harder PAW data than usual, which can change the gradients at elements other than Re by about a tenth.", "Spin–orbit coupling is left out, which can move the gradients at and beside Re. In our tests it moved some heavy elements' by next to nothing, and Bi's in Bi₂Se₃ by over half.", "In our tests on five metals of lanthanides with 4f in the core, each relaxed in both codes, our DFT code's and VASP's gradients at atoms other than the lanthanide and Pt differed by up to a quarter, and small ones and their asymmetries by more.", "Any hyperfine field from the 4f moments of Ho is left out.", "The remaining notes are on the crystal's structure and ground state.", "Ho is calculated as trivalent, with its 4f electrons held in the core, so their moment and levels are left out. Its PAW file is pslibrary's, regenerated with an added f projector that was set by agreement with VASP.", "The ground state's values with spin–orbit coupling are our DFT code's without it, plus the changes that VASP finds in r²SCAN, since our DFT code can't add it with our PAW files that hold 4f electrons in the core."], "caution": "Some of these results are doubtful; see the notes after them.", "values": {"sites": {"Ho1": {"Vzz_1e21_V_per_m2": null}, "Ho2": {"Vzz_1e21_V_per_m2": null}, "Re": {"Vzz_1e21_V_per_m2": 10.6, "asymmetry": 0.27, "Vzz_axis": "at 76° to its shortest bond (to B)", "isotope": "187Re", "quadrupole_coupling_size_MHz": 497, "highest_NQR_line_MHz": 147}, "B1": {"Vzz_1e21_V_per_m2": -0.39, "asymmetry": 0.4, "isotope": "11B", "quadrupole_coupling_size_MHz": 0.384, "highest_NQR_line_MHz": 0.197}, "B2": {"Vzz_1e21_V_per_m2": -0.68, "asymmetry": 0.7, "isotope": "11B", "quadrupole_coupling_size_MHz": 0.67, "highest_NQR_line_MHz": 0.361}, "B3": {"Vzz_1e21_V_per_m2": -0.6, "asymmetry": 0.56, "isotope": "11B", "quadrupole_coupling_size_MHz": 0.592, "highest_NQR_line_MHz": 0.311}, "B4": {"Vzz_1e21_V_per_m2": -0.71, "asymmetry": 0.89, "isotope": "11B", "quadrupole_coupling_size_MHz": 0.701, "highest_NQR_line_MHz": 0.394}, "B5": {"Vzz_1e21_V_per_m2": 0.65, "asymmetry": 0.97, "isotope": "11B", "quadrupole_coupling_size_MHz": 0.638, "highest_NQR_line_MHz": 0.366}, "B6": {"Vzz_1e21_V_per_m2": -0.39, "asymmetry": 0.4, "isotope": "11B", "quadrupole_coupling_size_MHz": 0.382, "highest_NQR_line_MHz": 0.196}}}, "structure": {"cell": {"a": 9.133, "b": 11.5, "c": 3.661}, "sites": [["Ho", "4g", 0.0574, 0.1303, 0], ["Ho", "4g", 0.1765, 0.414, 0], ["Re", "4g", 0.1383, 0.6792, 0], ["B", "4h", 0.0179, 0.2882, 0.5], ["B", "4h", 0.0531, 0.5671, 0.5], ["B", "4h", 0.1, 0.972, 0.5], ["B", "4h", 0.1306, 0.8144, 0.5], ["B", "4h", 0.2084, 0.2349, 0.5], ["B", "4h", 0.2489, 0.5815, 0.5]], "relaxed_in": "r²SCAN", "starting_structure": "a calculated one from the Materials Project"}, "ground_state": {"method": "r²SCAN", "program": "our DFT code", "energy_above_hull_meV_per_atom": 0, "magnetic_order_without_4f_moments": "none"}, "notes_on_the_results": {"notes": ["In 10²¹ V/m², Vzz comes out as −2.95 (asymmetry 0.88) at Ho1 and −6.14 (asymmetry 0.92) at Ho2. That isn't given as a value, since the 4f electrons are frozen as a round shell, which leaves out their own gradient.", "By Löwdin's projections, Re's d orbitals hold 5.78 electrons, and dxy + dx²−y² − (dxz + dyz)/2 − dz² is 0.00, with z along the axis of Vzz. These counts move charge from anions to cations, so they compare only between sites with like neighbours, and to about 0.03 electron. A positive imbalance makes Vzz more positive, but uneven p orbitals, which aren't counted, often outweigh it.", "At B1, B2, B3, B4, B5 and B6, a coarser mesh of k-points may change the gradient by up to a quarter, or by 0.04 × 10²¹ V/m² where it is small.", "Where the asymmetry is near 1, Vzz's sign and axis say little."]}, "run_times": {"this_property": ["Our DFT code, r²SCAN single point with electric field gradients, 2 runs (36 atoms, 800 eV cutoff): 28 s (144 k-points) and 42 s (240 k-points) on 16 vCPUs (AMD EPYC).", "Our DFT code, r²SCAN single point (36 atoms, 240 k-points): 29 s on 16 vCPUs (AMD EPYC).", "Together these used 26 vCPU-minutes."]}}